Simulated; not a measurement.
{"formula": "Li5InCl8", "space_group": "F-43m", "property": "electric field gradients and quadrupole couplings", "method": {"name": "r²SCAN", "program": "dft", "known_error": "In our tests on 74 crystals, 83 quadrupole couplings of various elements lay typically 10% from the measured ones, and within 25% four times in five, though small ones can be far off."}, "notes": ["The gradients are for atoms at rest. Vzz is the tensor's principal value of largest size. A coupling is the size of eQVzz/h, for the isotope's tabulated quadrupole moment Q (Stone, IAEA, INDC(NDS)-0833, 2021). A site's number counts its element's sites in the structure's order.", "Spin–orbit coupling is left out, which can move the gradients at and beside In. In our tests it moved some heavy elements' by next to nothing, and Bi's in Bi₂Se₃ by over half.", "The remaining notes are on the crystal's structure and ground state.", "The gap of a halide in r²SCAN is typically 25 to 35% too narrow, by our tests."], "values": {"sites": {"Li1": {"Vzz_1e21_V_per_m2": 0.0}, "Li2": {"Vzz_1e21_V_per_m2": 0.08, "asymmetry": 0.0, "isotope": "7Li", "quadrupole_coupling_size_MHz": 0.078, "highest_NQR_line_MHz": 0.039}, "In": {"Vzz_1e21_V_per_m2": 0.0}, "Cl1": {"Vzz_1e21_V_per_m2": 17.5, "asymmetry": 0.0, "Vzz_axis": "along ⟨111⟩ (towards a neighbouring In)", "isotope": "35Cl", "quadrupole_coupling_size_MHz": 34.6, "highest_NQR_line_MHz": 17.3}, "Cl2": {"Vzz_1e21_V_per_m2": 2.77, "asymmetry": 0.0, "Vzz_axis": "along ⟨111⟩ (towards a neighbouring Li)", "isotope": "35Cl", "quadrupole_coupling_size_MHz": 5.48, "highest_NQR_line_MHz": 2.74}}}, "structure": {"cell": {"a": 10.545}, "sites": [["Li", "4a", 0, 0, 0], ["Li", "16e", 0.6417, 0.6417, 0.6417], ["In", "4c", 0.25, 0.25, 0.25], ["Cl", "16e", 0.3811, 0.3811, 0.3811], ["Cl", "16e", 0.8701, 0.8701, 0.8701]], "relaxed_in": "r²SCAN", "starting_structure": "a calculated one from the Alexandria database"}, "ground_state": {"method": "r²SCAN", "program": "dft", "energy_above_hull_meV_per_atom": 47, "magnetic_order": "none"}, "notes_on_the_results": {"notes": ["By Löwdin's projections, Cl1's p orbital along the axis of Vzz holds 1.64 electrons, and the two across it 1.92 each on average; Cl2's p orbital along the axis of Vzz holds 1.91 electrons, and the two across it 1.94 each on average. These counts move charge from anions to cations, so they compare only between sites with like neighbours, and to about 0.03 electron. In our tests such counts followed large changes of a gradient, but not always those of about 10%."]}, "run_times": {"this_property": ["r²SCAN single point with electric field gradients (14 atoms, 5×5×5 k-mesh): 11 s on 4 vCPUs (Intel Xeon).", "r²SCAN single point (14 atoms, 5×5×5 k-mesh): 12 s on 4 vCPUs (Intel Xeon).", "Together these used 92 vCPU-seconds."]}}